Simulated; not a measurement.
{"formula": "Ba6SeS5", "space_group": "C2/m", "property": "orbital make-up of the electronic states", "method": {"name": "r²SCAN+rVV10, with Löwdin's projections of the states", "program": "our DFT code", "known_error": "In our tests on 61 crystals, our DFT code and VASP agreed within 0.05 eV on a centre and 1 point on a share nine times in ten, but another choice of orbitals often changes a share by 10 to 60% of itself, and typically moves a centre by 0.1 eV, or by 0.3 for an early metal's d and 0.7 for a metal's p."}, "notes": ["Our DFT code projects the states on free atoms' orbitals, made orthogonal by Löwdin's method, and our own script averages over energy, so counts and shares are approximate.", "A shell's centre is the mean energy of the middle 80% of its filled states, over all its element's atoms, and its marks are the means around their 10% and 90% points. Its count includes its share of the bonds, so a formally empty shell has one too.", "Energies are from the valence-band top, and states are counted down to −17 eV. A shell may have gaps between its marks, so its centre is a mean and needn't be a level. Weight in a distant band can pull a mark far out, and the centre too.", "The shares of the highest filled and the lowest empty state are means over any states that are degenerate with them. Those within 0.3 eV can differ, since a flatter band nearby can outweigh that state.", "The rest of the states lies in shells that aren't named, such as most elements' outer s, or in no orbital, as between the atoms. Most metals' empty p shells aren't projected on, so their neighbours' counts and shares take in part of that weight.", "The empty d shell of Ba is projected on for the shares, and not for the counts.", "The d shell of Ba is wide enough to take in part of the neighbours' states, so its weight in the filled states can be too high.", "These states are calculated without spin–orbit coupling, which would split Ba 5p and Se 4p.", "The remaining notes are on the crystal's structure and ground state.", "The gap in r²SCAN+rVV10 is typically 20 to 30% too narrow, by our tests."], "structure": {"cell": {"a": 7.873, "b": 13.637, "c": 7.872, "beta": 109.48}, "sites": [["Ba", "4i", 0.2542, 0, 0.7465], ["Ba", "8j", 0.2465, 0.3306, 0.7478], ["Se", "2a", 0, 0, 0], ["S", "2d", 0, 0.5, 0.5], ["S", "4g", 0, 0.3332, 0], ["S", "4h", 0, 0.1658, 0.5]], "relaxed_in": "r²SCAN+rVV10", "starting_structure": "a calculated one from the Alexandria database"}, "values": {"filled_shells": {"Ba 5p": {"electrons_per_atom": 6.0, "centre_eV": -11.61, "lower_mark_eV": -12.3, "upper_mark_eV": -10.5}, "Se 4p": {"electrons_per_atom": 5.5, "centre_eV": -0.64, "lower_mark_eV": -1.4, "upper_mark_eV": -0.2}, "S 3p": {"electrons_per_atom": 5.5, "centre_eV": -0.8, "lower_mark_eV": -1.5, "upper_mark_eV": -0.3}}, "shares_within_0.3_eV_of_the_valence_band_top_percent": {"S 3p": 59, "Se 4p": 31, "Ba 5d": 7, "the rest": 4}, "shares_within_0.3_eV_of_the_conduction_band_bottom_percent": {"Ba 5d": 96, "S 3p": 2, "the rest": 2}, "shares_of_the_highest_filled_state_percent": {"S 3p": 68, "Se 4p": 28, "the rest": 3}, "shares_of_the_lowest_empty_state_percent": {"Ba 5d": 98, "the rest": 2}}, "ground_state": {"method": "r²SCAN+rVV10", "program": "our DFT code", "energy_above_hull_meV_per_atom": 3, "magnetic_order": "none"}, "notes_on_the_results": {"notes": ["The highest energy at which Ba 5p holds most of the states is −11.35 eV, and the next band begins 0.55 eV above that."]}, "run_times": {"this_property": ["Our DFT code, r²SCAN+rVV10 single point with density of states, 2 runs (12 atoms, 4×4×4 k-mesh, 648-point k-mesh for the density of states): 39 to 60 s each on 16 vCPUs (AMD EPYC).", "Of these, the runs added for the analysis of the shells (methods run: r²SCAN+rVV10) used 16 vCPU-minutes.", "Of these, the runs added for the analysis of the band edges (methods run: r²SCAN+rVV10) used 10 vCPU-minutes.", "A calculation may also rest on runs that weren't added for it."]}}